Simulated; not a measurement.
{"material": "amorphous SiO₂/largely crystalline HfO₂ with an oxide layer of 75% Be and 25% Y", "family": "dipole layers between amorphous silica and largely crystalline hafnia", "design": {"dopant": "Be", "codopant": "Y", "share": 25}, "added_cations_1e14_per_cm2": {"Be": 5.44, "Y": 1.81}, "method": "Learned potentials made this structure. NEP89 quenched the two films, and PET-MAD relaxed them, and then, with every mass set to 25 u, melted the middle of the stack at 5000 K, held it at 3200 K for 4.5 ps, cooled it to 1400 K in 9 ps and then to 100 K, and relaxed it. r²SCAN at 500 eV (PAW, Γ point, dipole correction) then relaxed it for up to 12 steps, towards 0.12 eV/Å. Atoms tagged 0 stayed where the potentials put them, and those tagged 2 moved as one body. The undoped stacks' and crystalline oxides' values were calculated beforehand in the DFT code, with the same PAW files. A threshold shift is the vacuum step of a blank, which is the same stack with a layer of HfO₂, less this stack's.", "check_against_measurements": "This method missed its check: for six elements, differences between mean shifts were 0.32 V off, where 0.25 was allowed and predicting no change gives 0.44. That supports a large change's direction, and not its size. The other quantities are unchecked. No measured shift was compared for Be. Measured with Y alone, in other stacks: −0.14 V for 0.1 nm of its oxide, and −0.22 V for 0.7 nm (Zheng et al., IEEE Transactions on Electron Devices, 2022).", "limits": "There is no silicon channel, gate metal or fixed charge, and the layer was put at the interface by hand. The potentials have no explicit long-range electrostatics. PET-MAD's energies favour large dipoles more than r²SCAN's do, so it probably exaggerates differences between layers. The slab's free faces can set its gap. The melt's height is fixed by an assumed volume for each oxide, which the added thickness mostly repeats.", "note": "This is one small glass. Its step scatters from glass to glass by 0.6 to 1.2 V, depending on the layer, so only the mean of many is a prediction. A state's shares are as the DFT code divides it among the atoms, and another division would give other shares.", "zero_of_the_shifts": "The blank only adds HfO₂ to HfO₂, which should shift nothing, yet its vacuum step lies 0.26 ± 0.05 V from that of the stack with no layer, for an unknown cause. So the zero of these shifts is unsure by about that much, and those from the blank were mostly more negative than the measured ones. This layer's mean shift is negative from the blank and positive from the stack with no layer, so the calculation doesn't show which way it moves a threshold.", "threshold_shift_of_all_cells_V": {"mean": -0.084, "standard_error": 0.073, "cells": 128, "mean_from_the_stack_with_no_layer": 0.18}, "r2SCAN": {"vacuum_step_hafnia_less_silica_eV": -1.594, "slab_gap_eV": 4.302, "highest_filled_state_shares": {"O": 0.95, "Si": 0.03, "Hf": 0.01, "Be": 0.01, "Y": 0.01}, "lowest_empty_state_shares": {"O": 0.39, "Si": 0.0, "Hf": 0.61, "Be": 0.0, "Y": 0.0}, "threshold_shift_V": -0.197, "largest_force_left_eV_per_angstrom": 0.113, "dopants": {"Be": {"effective_coordination_number": 3.1, "oxygen_bond_angstrom": 1.563, "share_of_its_oxygens_on_Si": 0.33, "share_of_its_oxygens_on_Hf": 0.72}, "Y": {"effective_coordination_number": 5.14, "oxygen_bond_angstrom": 2.251, "share_of_its_oxygens_on_Si": 0.4, "share_of_its_oxygens_on_Hf": 0.6}}, "Si_O_Si_bridges": 42, "oxygens_on_one_Si": 12, "O_O_bonds": 0}, "structure_from_the_learned_potentials": {"cell_angstrom": [10.5, 10.5, 28.0], "elements": "O O Si O Si O Si O O O O Si O Si O O Si O O O O O O Si O O O O Si O O O Si Si Si O O Si O O Si O Si O O Si Si O O Si O Si Si O Si Si O O O O O O O O O O O Si O O Si Si Hf O O Hf O Hf Hf O O O O O O Hf O Hf O O O O O Hf Hf O Hf Hf O O Hf Hf O O Hf Hf Hf O O Hf O Hf O O O O O O Hf Hf O O O Hf O Hf O O O O O O O O O O O O Hf O O O Hf Hf O Be O Be O Be O O Y O Y O Be Be Be O O", "tags": "11100011000100101010111111001111011110100100110001010000101110011011010122222211221222221121222212211121121121211122221212121121112111112112112111111111111111111", "positions_angstrom": [[6.803, 2.721, 10.421], [2.81, 5.243, 10.726], [1.289, 5.876, 10.615], [10.055, 2.446, 8.962], [4.059, 4.326, 6.012], [10.076, 6.903, 7.804], [4.157, 4.492, 11.199], [6.751, 8.964, 11.979], [9.13, 8.247, 5.926], [6.52, 6.773, 7.767], [8.006, 0.011, 5.858], [4.343, 5.693, 14.101], [5.602, 4.932, 5.946], [1.937, 6.441, 5.704], [1.331, 7.277, 9.757], [5.473, 0.71, 6.595], [6.973, 6.446, 15.412], [7.048, 4.171, 7.999], [6.194, 6.476, 16.86], [9.766, 10.467, 7.71], [9.221, 0.438, 10.225], [5.895, 5.943, 14.347], [3.647, 5.005, 15.383], [3.87, 8.643, 13.6], [4.931, 2.768, 8.718], [0.634, 6.036, 12.08], [3.003, 5.303, 5.166], [2.064, 6.485, 7.33], [9.69, 0.186, 11.771], [6.513, 2.105, 12.859], [2.14, 3.087, 9.25], [4.318, 2.844, 11.366], [3.913, 1.186, 6.439], [8.085, 8.158, 11.479], [6.131, 3.7, 9.272], [3.457, 7.07, 13.931], [4.325, 4.905, 12.734], [9.46, 9.825, 6.22], [8.171, 6.744, 12.188], [7.665, 1.368, 8.052], [1.809, 9.397, 5.962], [5.487, 8.352, 9.803], [6.841, 5.403, 6.944], [6.835, 9.361, 7.971], [8.035, 7.88, 9.854], [0.644, 3.251, 9.85], [6.793, 7.977, 8.826], [0.389, 10.054, 5.436], [3.007, 0.001, 5.729], [5.409, 9.29, 11.131], [3.948, 2.685, 5.72], [3.375, 2.938, 8.301], [1.074, 7.456, 8.165], [0.328, 6.162, 5.399], [9.141, 1.09, 8.726], [9.542, 6.713, 6.277], [8.878, 3.907, 12.855], [3.537, 4.511, 7.493], [2.464, 9.329, 14.004], [5.388, 0.429, 10.977], [0.366, 4.852, 9.745], [3.166, 1.264, 7.884], [1.465, 8.93, 7.525], [0.728, 2.803, 11.358], [5.376, 4.883, 10.151], [2.218, 7.992, 5.2], [0.745, 0.196, 12.351], [5.696, 1.963, 11.411], [8.254, 5.712, 6.164], [2.16, 1.452, 14.168], [6.946, 0.243, 7.101], [1.385, 0.021, 13.858], [9.803, 8.83, 22.396], [2.799, 2.333, 20.828], [8.048, 4.737, 22.823], [8.052, 0.923, 21.308], [9.798, 2.335, 20.825], [4.55, 0.923, 21.311], [4.22, 5.471, 17.356], [8.378, 3.42, 18.065], [2.8, 7.581, 20.811], [1.051, 9.975, 22.828], [8.0, 1.058, 19.218], [8.054, 9.979, 22.829], [9.802, 5.054, 21.008], [6.302, 8.832, 22.4], [6.3, 10.308, 21.019], [1.053, 6.169, 21.291], [5.113, 9.101, 14.479], [4.645, 1.267, 15.337], [4.548, 9.979, 22.834], [1.022, 6.25, 19.233], [9.806, 7.581, 20.808], [2.802, 3.586, 22.409], [6.301, 3.59, 22.404], [8.049, 2.293, 22.78], [2.55, 2.524, 18.632], [9.8, 3.588, 22.407], [9.803, 10.308, 21.012], [8.326, 5.587, 15.276], [6.58, 1.649, 14.961], [9.358, 4.06, 16.249], [4.552, 2.291, 22.784], [5.317, 3.941, 17.98], [6.495, 7.564, 18.703], [1.051, 0.922, 21.307], [9.819, 2.025, 18.737], [10.485, 5.802, 17.087], [1.051, 7.533, 22.767], [9.765, 7.44, 18.54], [1.052, 4.731, 22.824], [9.512, 5.799, 13.255], [9.06, 8.399, 16.805], [7.499, 7.902, 14.893], [6.301, 5.055, 21.003], [8.054, 7.539, 22.762], [6.296, 2.334, 20.824], [2.803, 5.052, 21.01], [2.476, 7.973, 18.74], [8.052, 6.172, 21.289], [8.118, 8.827, 19.032], [4.553, 4.736, 22.825], [8.022, 6.302, 19.13], [2.801, 8.83, 22.399], [1.132, 1.222, 19.236], [7.951, 10.09, 17.488], [1.047, 2.288, 22.781], [2.66, 4.487, 18.119], [7.417, 10.382, 15.255], [4.596, 6.651, 19.067], [6.303, 7.584, 20.81], [3.456, 9.531, 18.168], [0.531, 3.487, 18.123], [9.648, 0.67, 17.262], [6.499, 1.305, 17.18], [7.664, 3.107, 15.484], [4.555, 7.538, 22.762], [6.026, 9.252, 17.563], [6.564, 2.65, 18.68], [2.801, 10.306, 21.015], [0.329, 4.731, 14.602], [4.539, 1.467, 19.029], [4.552, 6.17, 21.29], [4.598, 0.327, 17.331], [10.159, 7.397, 14.462], [9.083, 8.058, 15.309], [4.125, 8.844, 12.012], [3.136, 1.603, 15.36], [0.225, 10.351, 14.938], [1.03, 5.043, 18.164], [0.727, 8.764, 18.597], [2.771, 6.979, 17.031], [1.396, 6.493, 15.363], [2.844, 1.597, 16.907], [0.346, 2.801, 13.404], [9.013, 1.361, 12.675], [10.263, 0.934, 15.879], [6.611, 9.149, 14.733], [8.105, 2.624, 12.582], [10.252, 2.425, 15.559], [9.275, 9.131, 11.98]]}, "structure_after_r2SCAN": {"cell_angstrom": [10.5, 10.5, 28.0], "elements": "O O Si O Si O Si O O O O Si O Si O O Si O O O O O O Si O O O O Si O O O Si Si Si O O Si O O Si O Si O O Si Si O O Si O Si Si O Si Si O O O O O O O O O O O Si O O Si Si Hf O O Hf O Hf Hf O O O O O O Hf O Hf O O O O O Hf Hf O Hf Hf O O Hf Hf O O Hf Hf Hf O O Hf O Hf O O O O O O Hf Hf O O O Hf O Hf O O O O O O O O O O O O Hf O O O Hf Hf O Be O Be O Be O O Y O Y O Be Be Be O O", "tags": "11100011000100101010111111001111011110100100110001010000101110011011010122222211221222221121222212211121121121211122221212121121112111112112112111111111111111111", "positions_angstrom": [[6.796, 2.677, 10.391], [2.803, 5.227, 10.699], [1.284, 5.863, 10.598], [10.055, 2.446, 8.962], [4.059, 4.326, 6.012], [10.076, 6.903, 7.804], [4.128, 4.433, 11.157], [6.701, 8.925, 11.974], [9.13, 8.247, 5.926], [6.52, 6.773, 7.767], [8.006, 0.011, 5.858], [4.291, 5.631, 14.024], [5.602, 4.932, 5.946], [1.937, 6.441, 5.704], [1.329, 7.272, 9.755], [5.473, 0.71, 6.595], [6.905, 6.402, 15.309], [7.048, 4.171, 7.999], [6.125, 6.409, 16.756], [9.766, 10.467, 7.71], [9.205, 0.402, 10.204], [5.836, 5.952, 14.212], [3.627, 4.936, 15.313], [3.806, 8.573, 13.557], [4.937, 2.767, 8.679], [0.622, 6.012, 12.062], [3.003, 5.303, 5.166], [2.064, 6.485, 7.33], [9.645, 0.129, 11.745], [6.463, 2.042, 12.802], [2.138, 3.083, 9.219], [4.285, 2.779, 11.273], [3.913, 1.186, 6.439], [8.035, 8.117, 11.481], [6.132, 3.684, 9.26], [3.387, 6.991, 13.83], [4.251, 4.752, 12.717], [9.46, 9.825, 6.22], [8.106, 6.69, 12.164], [7.665, 1.368, 8.052], [1.809, 9.397, 5.962], [5.467, 8.321, 9.778], [6.841, 5.403, 6.944], [6.835, 9.361, 7.971], [8.023, 7.872, 9.857], [0.653, 3.244, 9.84], [6.793, 7.977, 8.826], [0.389, 10.054, 5.436], [3.007, 0.001, 5.729], [5.37, 9.254, 11.102], [3.948, 2.685, 5.72], [3.377, 2.936, 8.279], [1.074, 7.456, 8.165], [0.328, 6.162, 5.399], [9.141, 1.09, 8.726], [9.542, 6.713, 6.277], [8.815, 3.843, 12.791], [3.537, 4.511, 7.493], [2.402, 9.26, 13.969], [5.367, 0.383, 10.913], [0.363, 4.842, 9.729], [3.166, 1.264, 7.884], [1.465, 8.93, 7.525], [0.739, 2.796, 11.345], [5.374, 4.852, 10.157], [2.218, 7.992, 5.2], [0.704, 0.149, 12.301], [5.667, 1.913, 11.35], [8.254, 5.712, 6.164], [2.079, 1.384, 14.138], [6.946, 0.243, 7.101], [1.326, -0.05, 13.811], [9.71, 8.734, 22.316], [2.706, 2.237, 20.747], [7.955, 4.641, 22.742], [7.959, 0.827, 21.227], [9.705, 2.239, 20.744], [4.457, 0.827, 21.23], [4.146, 5.38, 17.282], [8.292, 3.317, 17.984], [2.707, 7.485, 20.73], [0.958, 9.879, 22.748], [7.913, 0.965, 19.14], [7.961, 9.883, 22.748], [9.709, 4.958, 20.928], [6.209, 8.736, 22.32], [6.207, 10.212, 20.938], [0.96, 6.072, 21.21], [5.04, 9.003, 14.464], [4.557, 1.191, 15.262], [4.455, 9.882, 22.753], [0.938, 6.141, 19.15], [9.713, 7.485, 20.728], [2.709, 3.49, 22.328], [6.208, 3.494, 22.323], [7.956, 2.197, 22.699], [2.46, 2.44, 18.562], [9.707, 3.491, 22.326], [9.71, 10.212, 20.932], [8.246, 5.526, 15.188], [6.491, 1.574, 14.907], [9.232, 3.989, 16.172], [4.46, 2.195, 22.704], [5.237, 3.852, 17.918], [6.412, 7.474, 18.622], [0.958, 0.826, 21.226], [9.744, 1.928, 18.657], [10.399, 5.697, 17.012], [0.958, 7.436, 22.686], [9.688, 7.337, 18.454], [0.959, 4.635, 22.744], [9.472, 5.725, 13.183], [8.98, 8.308, 16.736], [7.456, 7.853, 14.813], [6.208, 4.958, 20.922], [7.961, 7.443, 22.681], [6.204, 2.238, 20.743], [2.71, 4.955, 20.93], [2.396, 7.873, 18.661], [7.959, 6.076, 21.208], [8.034, 8.729, 18.959], [4.46, 4.639, 22.744], [7.931, 6.206, 19.048], [2.708, 8.734, 22.318], [1.048, 1.125, 19.162], [7.866, 10.0, 17.426], [0.954, 2.192, 22.7], [2.578, 4.395, 18.011], [7.347, 10.316, 15.184], [4.511, 6.554, 18.985], [6.21, 7.488, 20.729], [3.387, 9.429, 18.117], [0.455, 3.399, 18.098], [9.565, 0.565, 17.191], [6.406, 1.217, 17.103], [7.528, 3.068, 15.421], [4.462, 7.442, 22.681], [5.946, 9.166, 17.496], [6.482, 2.556, 18.605], [2.708, 10.21, 20.934], [0.253, 4.639, 14.535], [4.451, 1.361, 18.96], [4.459, 6.074, 21.209], [4.506, 0.231, 17.265], [10.107, 7.317, 14.408], [9.03, 7.996, 15.238], [4.081, 8.821, 11.98], [3.058, 1.537, 15.314], [0.143, 10.275, 14.864], [0.947, 4.941, 18.082], [0.646, 8.653, 18.51], [2.694, 6.888, 16.952], [1.327, 6.395, 15.287], [2.751, 1.508, 16.848], [0.272, 2.712, 13.37], [8.956, 1.301, 12.639], [10.161, 0.849, 15.81], [6.554, 9.084, 14.651], [8.04, 2.561, 12.532], [10.121, 2.34, 15.512], [9.231, 9.081, 11.976]]}, "run_times": ["melt and quench of 2 cells with the learned potential PET-MAD, 64 runs (161 atoms): 2,073 to 7,025 s each on 4 vCPUs (AMD EPYC, Intel Xeon).", "r²SCAN relaxation, 128 runs (161 atoms): 112 to 794 s each on 16 vCPUs (AMD EPYC, Intel Xeon).", "HSE06 single point, 4 runs (161 atoms): 350 to 705 s each on 16 vCPUs (AMD EPYC, Intel Xeon)."]}